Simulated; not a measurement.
{"formula": "Sn3AsTe2", "space_group": "I4/mmm", "property": "Mössbauer parameters", "of": {"nucleus": "119Sn"}, "method": {"name": "r²SCAN+rVV10", "program": "dft", "known_error": "In our tests its isomer shifts missed 27 measured ones by 0.12 mm/s on average, and its splittings were typically a quarter off, and too large for tin(II)."}, "notes": ["The parameters are for atoms at rest. Velocities are for the γ ray of 23.87 keV. The splitting has the sign of eQVzz, for the excited level's tabulated quadrupole moment Q of −132 mb (Stone, IAEA, INDC(NDS)-0833, 2021). A site's number counts its element's sites in the structure's order.", "The isomer shift is against CaSnO₃ or SnO₂, from the density at the nucleus by a straight line that is fitted to the measured shifts of 27 sites. How well it ranks similar crystals hasn't been tested.", "Spin–orbit coupling is left out, which can move the gradients at and beside Sn and Te. In our tests it moved some heavy elements' by next to nothing, and Bi's in Bi₂Se₃ by over half."], "structure": {"cell": {"a": 4.304, "c": 18.667}, "sites": [["Sn", "2a", 0, 0, 0], ["Sn", "4e", 0, 0, 0.3496], ["As", "2b", 0, 0, 0.5], ["Te", "4e", 0, 0, 0.1691]], "relaxed_in": "r²SCAN+rVV10", "starting_structure": "a calculated one from the Alexandria database"}, "values": {"sites": {"Sn1": {"isomer_shift_mm_per_s": 3.06, "quadrupole_splitting_mm_per_s": -0.5, "Vzz_1e21_V_per_m2": 6.09, "asymmetry": 0, "Vzz_axis": "along c (towards a neighbouring Te)"}, "Sn2": {"isomer_shift_mm_per_s": 3.14, "quadrupole_splitting_mm_per_s": 0.1, "Vzz_1e21_V_per_m2": -1.26, "asymmetry": 0, "Vzz_axis": "along c (towards a neighbouring As)"}}, "mean_isomer_shift_mm_per_s": 3.11}, "ground_state": {"method": "r²SCAN+rVV10", "program": "dft", "energy_above_hull_meV_per_atom": 63, "magnetic_order": "none"}, "notes_on_the_results": {"notes": ["At Sn2, a coarser mesh of k-points changes the quadrupole splitting by 0.02 mm/s.", "By Löwdin's projections, Sn1's valence shell holds 1.76 s and 1.99 p electrons, of which the p orbital along the axis of Vzz holds 0.63 electrons, and the two across it 0.68 each on average; Sn2's valence shell holds 1.77 s and 2.07 p electrons, of which the p orbital along the axis of Vzz holds 0.69 electrons, and the two across it 0.69 each on average. These counts move charge from anions to cations, so they compare only between sites with like neighbours, and to about 0.03 electron. In our tests an imbalance of under 0.2 electron followed the gradient poorly. In a few test crystals an s electron was worth about +3.6 mm/s of shift, and a p electron −0.4."]}, "run_times": {"this_property": ["r²SCAN+rVV10 single point with electric field gradients (6 atoms, 2,352 k-points): 16 s on 16 vCPUs (Intel Xeon).", "r²SCAN+rVV10 single point with electric field gradients (6 atoms, 1,125 k-points): 36 s on 4 vCPUs (Intel Xeon).", "r²SCAN+rVV10 single point (6 atoms, 512 k-points): 48 s on 4 vCPUs (Intel Xeon).", "Together these used 9.9 vCPU-minutes."]}}